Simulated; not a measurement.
{"formula": "Mo2Fe3Si", "space_group": "P6_3/mmc", "property": "Bader charges", "method": {"name": "r²SCAN, with Bader's analysis of the density", "program": "our DFT code", "known_error": "In our tests on over 100 crystals, our DFT code's and VASP's mean charges of an element differed by 0.01 e in the median, and by about 0.3 e at most, in perchlorates, where our DFT code's match a calculation with all the electrons."}, "notes": ["A Bader charge is not an oxidation state: in a salt it's usually smaller, and in an alloy it also counts how the atoms share the space.", "Our own script averages the atoms' charges, and gives any maximum of the density on a bond between two like atoms of a non-metal or metalloid to those atoms.", "Electrons between the atoms, as in an electride, count as an atom's unless the density has a maximum there.", "The remaining notes are on the crystal's structure and ground state.", "r²SCAN puts the magnetic metals Cr, Fe and Co too low in energy beside many of their compounds, so one that has been made can seem unstable, most of all where that element is among its competing phases.", "r²SCAN can give a metal moments that are too large, or that the real one lacks, and can choose the wrong order."], "values": {"mean_charges_e": {"Mo": 0.41, "Fe": -0.12, "Si": -0.47}, "mean_basin_volumes_Å3": {"Mo": 14.8, "Fe": 11.1, "Si": 13.3}}, "structure": {"cell": {"a": 4.73, "c": 7.867}, "sites": [["Mo", "4f", "1/3", "2/3", 0.0635], ["Fe", "6h", 0.8302, 0.6604, 0.25], ["Si", "2a", 0, 0, 0]], "relaxed_in": "r²SCAN", "starting_structure": "a calculated one, made by putting other elements into a structure from the Materials Project or the Crystallography Open Database and relaxing it with the learned potential PET-OMat"}, "ground_state": {"method": "r²SCAN", "program": "our DFT code", "energy_above_hull_meV_per_atom": 23, "magnetic_order": "ferromagnetic"}, "run_times": {"this_property": ["Our DFT code, r²SCAN single point with Bader charges (12 atoms, 968 k-points, spin-polarised): 34 s on 16 vCPUs (AMD EPYC)."]}}